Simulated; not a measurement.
{"formula": "Y3MnO7", "space_group": "C222_1", "property": "piezoelectric response", "method": {"name": "r²SCAN+U (U = 1.7 eV on Mn), from the Berry phases and stresses of strained cells, the Born charges and the vibrations at Γ, at 0 K, with those charges from Berry phases, and with the electronic permittivity in HSE06, in its magnetic order", "program": "dft", "known_error": "In our tests of r²SCAN on three crystals like wurtzite, d₃₃ was 2 to 20% from the measured one, and a soft crystal's coefficients, or those whose electrons' and atoms' parts largely cancel, can be much further off; none of those tests was on a magnet."}, "notes": ["Perturbation theory here doesn't take r²SCAN with spin, so the electronic permittivity, on which k² and g rest in part, is HSE06's. In our tests HSE06's electronic permittivity was 5% below the measured one in MnO, and 7 to 25% below PBEsol+U's in four oxides.", "The coefficients are the independent ones of one domain, in Voigt's notation, with x along a and y in the plane of a and b. e is for a held strain, and d for a free crystal. Both change sign in the inverted crystal.", "The remaining notes are on the crystal's structure and ground state.", "In our tests on oxides, the gap in r²SCAN with a U missed measured ones by 0.5 eV on average, and was about as often too wide as too narrow.", "r²SCAN+U can choose the wrong magnetic order, or give one to a crystal that really has none."], "caution": "The crystal's structure or ground state is in some doubt; see the notes after the results.", "values": {"largest_longitudinal_e_C_per_m2": 0.12, "largest_longitudinal_d_pC_per_N": 0.7, "largest_shear_d_pC_per_N": 2.1, "size_of_hydrostatic_d_pC_per_N": 0.0, "largest_longitudinal_g_mV_m_per_N": 4.2, "largest_thickness_coupling_k2_percent": 0.0, "largest_shear_thickness_coupling_k2_percent": 0.1, "largest_clamped_film_e31f_C_per_m2": 0.17, "largest_harvesting_figure_GPa": 0.19, "e_C_per_m2": {"e14": -0.08, "e25": -0.07, "e36": -0.17}, "d_pC_per_N": {"d14": -0.8, "d25": -0.7, "d36": -2.1}, "elastic_constants_GPa": {"C11": 242, "C12": 91.8, "C13": 112, "C22": 245, "C23": 120, "C33": 284, "C44": 99.2, "C55": 97.2, "C66": 82.1}}, "structure": {"cell": {"a": 7.492, "b": 10.093, "c": 7.325}, "sites": [["Y", "4a", 0.0325, 0, 0], ["Y", "8c", 0.2286, 0.2727, 0.7555], ["Mn", "4a", 0.488, 0, 0], ["O", "4b", 0, 0.1347, 0.25], ["O", "4b", 0, 0.5637, 0.25], ["O", "4b", 0, 0.8623, 0.25], ["O", "8c", 0.1897, 0.3884, 0.0324], ["O", "8c", 0.1991, 0.3751, 0.4752]], "relaxed_in": "r²SCAN+U (U = 1.7 eV on Mn)", "starting_structure": "a calculated one from the Alexandria database"}, "ground_state": {"method": "r²SCAN+U", "program": "dft", "energy_above_hull_meV_per_atom": 83, "magnetic_order": "ferromagnetic", "kind_of_order_is_decided_in_this_method": false}, "notes_on_the_results": {"notes": ["The longitudinal e is largest in size along (x, y, z) = (0.58, 0.58, 0.58), at −0.12 C/m². Of that, 0.00 comes from the electrons with the atoms held, and −0.12 from the atoms' shifts.", "A plate's most nearly longitudinal thickness vibration has a coupling k² of under 0.1%, however the plate is cut. A shear thickness vibration's k² is up to 0.1%, with the normal along (x, y, z) = (0.71, 0.00, 0.71). Its motion is along (x, y, z) = (0.00, 1.00, 0.00), with an e of 0.12 C/m² in size and a stiffness at zero field of 90.6 GPa. The static permittivity along that normal is 18.3.", "In a film that its substrate holds in the plane, the transverse coefficient e₃₁,f, which is the charge on its faces for a stretch in the plane, is up to 0.17 C/m² in size, with the film's normal along c. With that normal, e₃₁,f is −0.17 C/m² for a stretch along (x, y, z) = (0.71, 0.71, 0.00), against +0.17 for one across that. Of the −0.17, −0.04 comes from the electrons with the atoms held, and −0.13 from the atoms' shifts, to which the vibration at 221 cm⁻¹ (44% Mn, 28% Y and 28% O, by kinetic energy) gives −0.09. The harvesting figure e₃₁,f²/ε is up to 0.19 GPa, with the normal along c, where the film's relative permittivity is 16.5.", "In size, the largest longitudinal d is 0.7 pC/N, along (x, y, z) = (0.58, 0.58, 0.58). The largest voltage coefficient g of a plate with electrodes on its faces, which is d over the free crystal's permittivity, both along its normal, is 4.2 mV m/N, along (x, y, z) = (0.57, 0.57, 0.59). The largest shear coefficient of any cut is 2.1 pC/N in size, with the field along c, and the shear in the plane normal to the field. The crystal isn't polar, so an equal pressure on all sides gives no polarisation.", "For comparison, the crystal was relaxed again and calculated wholly in PBEsol, with a U of 3.9 eV on Mn. Its volume there is 2.3% smaller, and its space group is Cmcm. Its gap on the k-mesh is then 0.00 eV. That gives a crystal whose symmetry forbids the effect. That relaxation, and any run in PBEsol with phonons or Berry phases, count in this record's times, but not in its values.", "The remaining notes are on the crystal's structure and ground state.", "The magnetic order is undecided, since the lowest states are too close to rank with confidence.", "The gap depends on the order: in r²SCAN+U and on the same k-points, another state, with opposed spins and no net moment, has a gap that is 0.22 eV wider."]}, "run_times": {"this_property": ["r²SCAN+U finite-difference Γ-point phonons with their ground state (22 atoms, 144 k-points, spin-polarised): 21 min on 16 vCPUs (Intel Xeon).", "r²SCAN+U single point with Berry-phase polarisation, 44 runs (22 atoms, spin-polarised): from 16 s (180 k-points) to 2.0 min (448 k-points) on 16 vCPUs, summing to 42 min.", "HSE06 single point (22 atoms, 36 k-points, spin-polarised): 3.6 min on 16 vCPUs (AMD EPYC).", "HSE06 DFPT permittivity and Born charges with their ground state (22 atoms, 36 k-points, further k-points of its own for the field's response, spin-polarised): 7.0 min on 32 vCPUs (Intel Xeon).", "PBEsol+U single point, 12 runs (22 atoms, spin-polarised): from 21 s (3×3×3 k-mesh, light settings) to 46 s (36 k-points) on 4 vCPUs (Intel Xeon), summing to 6.7 min.", "PBEsol+U single point (22 atoms, 384 k-points, spin-polarised): 52 s on 16 vCPUs (Intel Xeon).", "PBEsol+U search for the lowest filling of the orbitals, 2 runs (22 atoms, 8 k-points, spin-polarised, light settings): 18 to 33 s each on 4 vCPUs (Intel Xeon).", "PBEsol+U relaxation, 4 runs (22 atoms, spin-polarised): from 36 s (384 k-points, 2 steps) to 90 s (144 k-points, 11 steps) on 16 vCPUs, summing to 3.5 min.", "Together these used 23 vCPU-hours."]}}